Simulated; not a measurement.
{"formula": "Sr2Ni3AuSb4", "space_group": "P-4m2", "property": "Mössbauer parameters", "of": {"nucleus": "197Au"}, "method": {"name": "r²SCAN", "program": "dft", "known_error": "Those of linear gold(I) were 11 to 38% too small, and those of square-planar gold(III) up to 1.9 mm/s off, most of all where the measured one is near zero."}, "notes": ["Spin–orbit coupling is left out, which can move the gradients at and beside Au and Sb. In our tests it moved some heavy elements' by next to nothing, and Bi's in Bi₂Se₃ by over half."], "structure": {"cell": {"a": 4.571, "c": 10.407}, "sites": [["Sr", "2g", 0, 0.5, 0.2473], ["Ni", "1a", 0, 0, 0], ["Ni", "2g", 0, 0.5, 0.615], ["Au", "1b", 0.5, 0.5, 0], ["Sb", "1c", 0.5, 0.5, 0.5], ["Sb", "1d", 0, 0, 0.5], ["Sb", "2g", 0, 0.5, 0.8583]], "relaxed_in": "r²SCAN", "starting_structure": "a calculated one from the Alexandria database"}, "values": {"sites": {"Au": {"isomer_shift_mm_per_s": null, "quadrupole_splitting_mm_per_s": -0.4, "Vzz_1e21_V_per_m2": -3.81, "asymmetry": 0, "Vzz_axis": "along c"}}}, "ground_state": {"method": "r²SCAN", "program": "dft", "energy_above_hull_meV_per_atom": 72, "magnetic_order": "none"}, "notes_on_the_results": {"notes": ["The parameters are for atoms at rest. Velocities are for the γ ray of 77.3 keV. The splitting has the sign of eQVzz, for the ground level's tabulated quadrupole moment Q of +547 mb (Stone, IAEA, INDC(NDS)-0833, 2021).", "At Au the isomer shift comes out as +1.70 mm/s.", "By Löwdin's projections in the DFT code, Au's d orbitals hold 9.66 electrons, and dxy + dx²−y² − (dxz + dyz)/2 − dz² is +0.02, with z along the axis of Vzz. These counts move charge from anions to cations, so they compare only between sites with like neighbours, and to about 0.03 electron. A positive imbalance makes Vzz more positive, but uneven p orbitals, which aren't counted, often outweigh it.", "The isomer shift is against a source in Pt, from the density at the nucleus by a straight line that is fitted to the measured shifts of 12 sites. It misses those by nearly a fifth of their range, so the shift isn't given as a value."]}, "run_times": {"this_property": ["r²SCAN single point with electric field gradients (10 atoms, 1,800 k-points): 3.8 min on 4 vCPUs (Intel Xeon).", "r²SCAN single point with electric field gradients on a coarser k-mesh as a check (10 atoms, 864 k-points): 47 s on 4 vCPUs (Intel Xeon).", "r²SCAN single point (10 atoms, 384 k-points): 72 s on 4 vCPUs (Intel Xeon).", "Together these used 23 vCPU-minutes."]}}